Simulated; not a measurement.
{"formula": "C30H32N6NiO4P2S4", "space_group": "P-1", "property": "effective masses", "method": {"name": "r²SCAN+rVV10 without spin–orbit coupling or phonons, as the bare bands' conductivity masses, averaged over each edge's carriers at 300 K", "program": "The DFT code and BoltzTraP2 26.3.1"}, "notes": ["A carrier's mass is the harmonic mean over directions.", "The distance to the next band is the least at one k-point, among the states within 0.1 eV of the edge.", "A density-of-states mass is that of one band with both spins which would hold as many carriers.", "The moments are held in their order, which a real crystal may have lost at 300 K. Another order, even of nearly the same energy, can halve or double a heavy mass.", "Values are capped at 50 mₑ. A heavier mass is only rough, and the interpolation's noise can make it far too light.", "Coordinates of k are in the reciprocal axes of the conventional cell.", "The remaining notes are on the crystal's structure and ground state.", "Without a U, the gap in r²SCAN+rVV10 of a compound with moments on an open d shell can be several times too narrow.", "r²SCAN+rVV10 can choose the wrong magnetic order, or give one to a crystal that really has none."], "caution": "Some of these results are doubtful; see the notes after them.", "structure": {"cell": {"a": 6.817, "b": 10.503, "c": 12.785, "alpha": 67.28, "beta": 86.05, "gamma": 88.33}, "sites": [["N", "2i", 0.1093, 0.5778, 0.4051], ["N", "2i", 0.1652, 0.1665, 0.8782], ["N", "2i", 0.1987, 0.5058, 0.497], ["H", "2i", 0.0469, 0.5007, 0.8406], ["H", "2i", 0.0729, 0.7626, 0.2188], ["H", "2i", 0.1011, 0.9446, 0.4003], ["H", "2i", 0.0597, 0.2113, 0.4159], ["H", "2i", 0.0986, 0.3603, 0.0516], ["H", "2i", 0.148, 0.4447, 0.2529], ["H", "2i", 0.1965, 0.5507, 0.1076], ["H", "2i", 0.2881, 0.3018, 0.1484], ["H", "2i", 0.2986, 0.809, 0.619], ["H", "2i", 0.3218, 0.659, 0.5847], ["H", "2i", 0.3429, 0.6453, 0.7273], ["H", "2i", 0.3712, 0.7164, 0.191], ["H", "2i", 0.3861, 0.8578, 0.4299], ["H", "2i", 0.4212, 0.1112, 0.9621], ["H", "2i", 0.4565, 0.9831, 0.7491], ["H", "2i", 0.4789, 0.4319, 0.6289], ["Ni", "1a", 0, 0, 0], ["C", "2i", 0.0556, 0.0745, 0.5924], ["C", "2i", 0.0825, 0.2509, 0.7848], ["C", "2i", 0.0882, 0.429, 0.5905], ["C", "2i", 0.1065, 0.4657, 0.1669], ["C", "2i", 0.1369, 0.34, 0.1384], ["C", "2i", 0.1431, 0.1625, 0.4905], ["C", "2i", 0.1674, 0.0075, 0.6865], ["C", "2i", 0.1888, 0.3476, 0.6925], ["C", "2i", 0.346, 0.1863, 0.4809], ["C", "2i", 0.3584, 0.1801, 0.8849], ["C", "2i", 0.373, 0.7098, 0.6381], ["C", "2i", 0.3684, 0.0327, 0.6766], ["C", "2i", 0.3904, 0.3601, 0.6996], ["C", "2i", 0.4582, 0.1222, 0.5747], ["C", "2i", 0.4739, 0.2767, 0.7988], ["P", "2i", 0.0446, 0.8948, 0.8172], ["O", "2i", 0.0091, 0.2316, 0.2167], ["O", "2i", 0.4191, 0.2724, 0.3777], ["S", "2i", 0.2005, 0.0157, 0.1483], ["S", "2i", 0.2173, 0.8373, 0.9476]], "relaxed_in": "r²SCAN+rVV10", "starting_structure": "a measured one from the Crystallography Open Database"}, "values": {"electron_mass_mₑ": "over 50", "electron_masses_by_direction_mₑ": {"along a": 21, "at 3° from b": "over 50", "at 2° from the normal to the ab plane": "over 50"}, "electron_density_of_states_mass_mₑ": 13, "effective_density_of_conduction_states_at_300_K_per_cm3": 1.2e+21, "conduction_bottom_at": "zone-boundary point k = (0, 0, 0.5)", "distance_to_the_next_conduction_band_of_its_spin_eV": 0.5, "distance_to_the_conduction_bottom_of_the_other_spin_eV": 0.0, "hole_mass_mₑ": 13, "hole_masses_by_direction_mₑ": {"along a": 4.8, "at 4° from [01−1]": "over 50", "at 12° from [011]": "over 50"}, "hole_density_of_states_mass_mₑ": 5.0, "effective_density_of_valence_states_at_300_K_per_cm3": 2.8e+20, "valence_top_at": "Γ", "distance_to_the_next_valence_band_of_its_spin_eV": 0.53, "distance_to_the_valence_top_of_the_other_spin_eV": 0.6}, "ground_state": {"method": "r²SCAN+rVV10", "program": "dft", "energy_above_hull_meV_per_atom": 262, "magnetic_order": "ferromagnetic", "kind_of_order_is_decided_in_this_method": false}, "notes_on_the_results": {"notes": ["The conduction band comes within 0.02 eV of its bottom at Γ too.", "Electrons, whose edge lies at the zone-boundary point k = (0, 0, 0.5): 20.9 mₑ along a, 1100 at 3° from b and 15000 at 2° from the normal to the ab plane, with a harmonic mean of 61. Their band comes within 0.02 eV of that edge at Γ, where the gap counts as direct. Their density-of-states mass, that of one band with both spins which would hold as many carriers as all their valleys do, is 12.8 mₑ. At the edge's own wavevector, the next band of its spin lies 0.53 eV higher. Among the states within 0.1 eV of the edge, that vertical distance falls to about 0.50 eV. The other spin's edge lies at about the same level.", "Holes, whose edge lies at Γ: 4.76 mₑ along a, 64 at 4° from [01−1] and 2400 at 12° from [011], with a harmonic mean of 13.3. Their density-of-states mass, that of one band with both spins which would hold as many carriers as all their valleys do, is 4.96 mₑ. At the edge's own wavevector, the next band of its spin lies 0.70 eV lower. Among the states within 0.1 eV of the edge, that vertical distance falls to about 0.53 eV. The other spin's edge lies about 0.60 eV lower.", "The gap of these bands, 0.60 eV, is well under HSE06's, 1.68, but HSE06 can overstate the gaps of such compounds, so either may be the nearer.", "The real crystal may be a metal, without these band edges.", "The remaining notes are on the crystal's structure and ground state.", "The magnetic order is undecided, since the lowest states are too close to rank with confidence.", "The gap depends on the order: in r²SCAN+rVV10 and on the same k-points, another state, with opposed spins and no net moment, has a gap that is 0.05 eV wider."], "on_the_method": {"known_error": "We have no test on magnets or on bands as narrow as its electrons' and holes', whose masses depend strongly on the functional, and whose real carriers often hop as small polarons."}}, "run_times": {"this_property": ["r²SCAN+rVV10 single point with band energies, 5 runs (79 atoms, 54 k-points, spin-polarised): from 49 s (bands at 1 k-point) to 3.6 min (bands at 320 k-points) on 16 vCPUs (AMD EPYC), summing to 12 min.", "BoltzTraP2, band interpolation and Boltzmann transport (79 atoms, 3 bands, 104 irreducible k-points): 3 s on 4 vCPUs (AMD EPYC).", "Together these used 3.1 vCPU-hours."]}}